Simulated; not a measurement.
{"formula": "Na5SnP3", "space_group": "P2_1/c", "property": "Bader charges", "method": {"name": "r²SCAN, with Bader's analysis of the density", "program": "our DFT code", "known_error": "In our tests on over 100 crystals, our DFT code's and VASP's mean charges of an element differed by 0.01 e in the median, and by about 0.3 e at most, in perchlorates, where our DFT code's match a calculation with all the electrons."}, "notes": ["Sites are numbered by element in the order of the structure's list, and are given only where an element's atoms differ by 0.05 e or more.", "A Bader charge is not an oxidation state: in a salt it's usually smaller, and in an alloy it also counts how the atoms share the space.", "Our own script averages the atoms' charges, and gives any maximum of the density on a bond between two like atoms of a non-metal or metalloid to those atoms.", "The values leave out spin–orbit coupling.", "The remaining notes are on the crystal's structure and ground state.", "The gap in r²SCAN is typically 20 to 30% too narrow, by our tests."], "structure": {"cell": {"a": 8.275, "b": 7.417, "c": 15.613, "beta": 121.54}, "sites": [["Na", "4e", 0.0037, 0.1611, 0.0817], ["Na", "4e", 0.092, 0.0028, 0.761], ["Na", "4e", 0.2545, 0.5202, 0.0887], ["Na", "4e", 0.3158, 0.6437, 0.7426], ["Na", "4e", 0.41, 0.0383, 0.0883], ["Sn", "4e", 0.3374, 0.1468, 0.4105], ["P", "4e", 0.0604, 0.2334, 0.9175], ["P", "4e", 0.3368, 0.703, 0.9295], ["P", "4e", 0.3597, 0.2441, 0.2633]], "relaxed_in": "r²SCAN", "starting_structure": "a measured one from the Crystallography Open Database"}, "values": {"mean_charges_e": {"Na": 0.81, "Sn": 0.84, "P": -1.64}, "charges_of_unlike_sites_e": {"P1": -1.73, "P2": -1.47, "P3": -1.72}, "mean_basin_volumes_Å3": {"Na": 10.4, "Sn": 22.5, "P": 43.2}}, "ground_state": {"method": "r²SCAN", "program": "our DFT code", "energy_above_hull_meV_per_atom": 0, "magnetic_order": "none"}, "run_times": {"this_property": ["Our DFT code, r²SCAN single point with Bader charges (36 atoms, 48 k-points): 26 s on 16 vCPUs (AMD EPYC)."]}}